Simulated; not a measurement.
{"title": "A matched pair for the selective deposition of HfO₂: HfCl₄, with butanal as the inhibitor, on H-terminated Si and on SiO₂", "precursor": "HfCl₄ [hafnium tetrachloride]", "inhibitor": "butanal", "series": ["Selective deposition: HfCl₄ [hafnium tetrachloride], after butanal, on two surfaces. The first is each member in turn, and the second is amorphous SiO₂ with 4.1 OH per nm²", "Selective deposition: HfCl₄ [hafnium tetrachloride], after each inhibitor, on two surfaces. The first is Si(100)-(2×1), with one H on each dimer atom, and the second is amorphous SiO₂ with 4.1 OH per nm²"], "method": "Plane-wave PAW DFT, on periodic slabs. Learned potentials quenched any glass and proposed the poses and paths, and r²SCAN+rVV10 refined the lowest, so it gives the structures, bond lengths and charges. The other functionals' energies are single points on those structures, with hybrids only where the slab has a gap. A lower pose or path may exist, and only a few sorts of first reaction were searched. On a layer those were up to three sorts at what is left of the surface, and one attack on the inhibitor.", "known_errors": "Such calculations failed our test of whether they predict a measured selectivity. A kinetic rule, which we fixed beforehand, turned their energies into a call of growth on one surface, on the other, or with no selectivity. It was right for 22 of 50 published cases (44%), where always saying “no selectivity” is right for 25. Of the 25 selective cases it got 6 and had 3 backwards, and it called 9 of the other 25 selective. Where all the functionals agreed it was right for 19 of 38. On 24 further cases it got 11, as does that same guess. This tests the slabs, the energies and that rule together, and says nothing of any one energy's accuracy. The simpler comparisons of rates that are given here weren't tested themselves, and neither they nor the methods' agreement should be read as a forecast of whether or where a film grows. Each surface is one small, ideal patch, which is taken to stay as it is. A rate is that of the most reactive site that was found, however scarce, so a face with few such sites can seem as reactive as one with many. Steps, grain boundaries, dirt, later reactions, the precursor's decomposition in the gas and the growth of nuclei are left out, so a ratio of first steps' rates isn't a film's selectivity. This method's transition states missed our check against measurements: r²SCAN+rVV10 put 18 of 19, mostly of small molecules on silicon and metals, lower against the gas than experiments do, and was off by 0.38 eV on average (76% of their mean size, or 3.7 decades in a rate at 250 °C), and rev-vdW-DF2 by 0.30 eV (59%). A second check judged r²SCAN+rVV10's mean errors by pass marks that we fixed beforehand. Its measurements are mostly of small molecules, and its desorptions mostly of weakly bound ones, near 200 K. The 55 free-energy barriers to desorption from metals were 22% off, mostly too high, which passes, but is no better than guessing one value for all (rev-vdW-DF2 was 30% off, mostly too low, and misses). Without Au and Ag r²SCAN+rVV10's error is 32%, which would miss. The 31 on bare oxides and graphite were 18% off, which passes (rev-vdW-DF2 was 29% off, and misses). The 20 prefactors of desorption were 1.5 decades off, mostly too high, which only just passes, but is no better than guessing one value for all. The 16 free-energy barriers to a first reaction on metals were 26% off, mostly too low, which misses (rev-vdW-DF2 was 26% off, mostly too low, and misses). The 14 free-energy barriers to a layer's decomposition on metals were 51% off, mostly too high, which misses, and is no better than guessing one value for all (rev-vdW-DF2 was 50% off, and misses). The worst was four times too high, in a perfect layer that left its fragments no free site, and 3 more layers gave no value. The 10 chances that a precursor reacts at a collision were 4.2 decades off, too high in 8, which misses, and is no better than guessing one value for all (rev-vdW-DF2 was 4.0 decades off, too high in 8, and misses). About half of those references are our estimates from the dose that saturates a face, whereas the calculation is for its best site. The 12 chances that H₂ or CH₄ reacts at a collision with a metal were 1.6 decades off, too high in 12, which passes (rev-vdW-DF2 was 1.0 decades off, too high in 10, and passes). The 43 full layers' densities were 27% off, which misses. On metals the outcome was right for 42 of 43 molecules that react on heating, and 18 of 27 that leave whole, which misses. Another 5 of its slowest cases hadn't ended. No rate was checked for a precursor of Mo, Ru or Hf, on a native oxide, or for any precursor on a layer. Our H-terminated Si(100) is taken to keep all its H, but a dimer's loss of H₂ costs only 2.2 eV on average in r²SCAN+rVV10. So a hot face has some bare dimers, whose reactions are left out, and can outweigh those that are given. The SiO₂ slab isn't in its lowest form. The values here count from the slab as it was prepared, unless they say otherwise.", "definitions": "Energies are electronic ones, in eV, with no zero-point term. A binding energy, a top and a reaction energy count from the surface and the molecule apart, and are negative where they lie lower. A reaction's top is its highest saddle, or what stands in for one, and its products may lie higher still. Its barrier is that top above the whole molecule's bound state, as it's given. No barrier was searched between that state and the gas or a path's start, so the desorption barrier is taken as the binding's size. A reaction's values are those of the site where its path was followed, and its product may lie lower at another. A table of the fastest reaction's rates takes each method's own fastest at each temperature. But on a layer each reaction's way in from the gas was followed too, and gives the top where it's the harder step. A star marks what is bound to the surface, and ·H a molecule or ligand that has taken up a hydrogen.", "rates": {"about": "Rates are by transition-state theory, from each named method's energies on r²SCAN+rVV10's structures, with a value for each temperature. The spread is the range of the methods' logarithms. rev-vdW-DF2 and optB88-vdW are close kin, so their agreement shows little. Gases are ideal, with their translation, rigid rotation, symmetry number and spin. Calculated vibrations are r²SCAN+rVV10's harmonic ones, of the whole molecule and of the surface's light atoms that it engages. A small imaginary one counts as real, and any under 50 cm⁻¹ is raised to that. Estimated vibrations come from a rule of ours, which turns a gas's rigid motions into soft vibrations and is fitted to calculated ones, so their prefactors are only typical ones. On 919 calculated states, most of them outside that fit, it misses the free energy's thermal part by 12% on average (about 13-fold in a rate at 280 °C), and by far more with bulky ligands, so it's shifted to match a like calculated state where there is one. Every site is taken to cover 0.2 nm², to match the calculated one, to ignore its neighbours and to trap each molecule that strikes it while it's empty. Desorption follows from that by detailed balance. “At once” marks a constant over kT/h, about 10¹³ s⁻¹, where this theory fails and no spread is given. A reaction's rate is how fast an unreacted site is converted for good, if that were its only reaction. A product can fall back until its by-product leaves, or until a further step uses it up, which is assumed to take a second. Only the time that a site spends unreacted is counted, so a rate can exceed that step's. The rate includes the wait for a molecule, so it can't exceed the collisions, and methods that all reach that limit may still differ on the barrier. Tunnelling, other conformers and a weakly bound molecule's free gliding are left out, so the spread isn't the whole error. These are single steps on an ideal face, and not rates of growth.", "celsius": [150, 250, 350], "pressures_Pa": {"precursor": 10, "inhibitor": 100}}, "surfaces": {"H-terminated Si": {"is": "Si(100)-(2×1), with one H on each dimer atom", "note": "This is the flat monohydride, whereas a wafer that was last cleaned in HF is rougher and richer in H.", "slab's_band_edges_from_the_vacuum_eV": {"r²SCAN+rVV10": {"highest_filled": -5.24, "lowest_empty": -3.56}, "HSE06-D3(BJ)": {"highest_filled": -5.49, "lowest_empty": -3.37}}}, "SiO₂": {"is": "amorphous SiO₂ with 4.1 OH per nm²", "note": "This is one patch of 1.5 nm² of one glass, whose sites differ from each other and from other patches'. It has strained small rings, and hollows about 5 Å deep.", "slab's_band_edges_from_the_vacuum_eV": {"r²SCAN+rVV10": {"highest_filled": -8.15, "lowest_empty": -1.93}, "HSE06-D3(BJ)": {"highest_filled": -9.09, "lowest_empty": -1.75}}}}, "precursor_on_the_clean_surfaces": {"H-terminated Si": {"cell": "1.18 nm², 80 atoms before the gas, 2×2 k-points and 510 eV", "whole_molecule": {"held_by": "no bond or hydrogen bond, going by distances", "shortest_distances_Å": {"its Hf to the face's H": 2.32}, "binding_energy_eV": {"r²SCAN+rVV10": -0.46, "rev-vdW-DF2": -0.42, "optB88-vdW": -0.57, "HSE06-D3(BJ)": -0.69, "ωB97M-V": -0.58, "spread": "0.27 eV (59%)"}, "vibrations": "calculated", "desorption": {"log10_prefactor_per_second_at_250_C": 16.2, "log10_rate_constant_per_second": {"r²SCAN+rVV10": [12.1, 12.9, "at once"], "rev-vdW-DF2": [12.5, "at once", "at once"], "optB88-vdW": [10.7, 11.8, 12.5], "HSE06-D3(BJ)": [9.2, 10.6, 11.5], "ωB97M-V": [10.5, 11.6, 12.4], "spread": [3.3, null, null]}}}, "fastest_reaction_by_r²SCAN+rVV10_at_250_C": {"equation": "Si–H* + HfCl₄ → Si–Cl* + HfHCl₃", "sort": "a swap of its Cl for the hydrogen of the face's Si–H", "lengths_at_its_top_Å": {"Si–H, parting": 1.91, "Si–Cl, forming": 2.27, "Hf–H, forming": 1.89}, "barrier_eV": {"r²SCAN+rVV10": 1.17, "rev-vdW-DF2": 1.11, "optB88-vdW": 1.16, "HSE06-D3(BJ)": 1.15, "ωB97M-V": 1.27, "spread": "0.16 eV (14%)"}, "top_eV": {"r²SCAN+rVV10": 0.71, "rev-vdW-DF2": 0.69, "optB88-vdW": 0.59, "HSE06-D3(BJ)": 0.46, "ωB97M-V": 0.69, "spread": "0.25 eV (35%)"}, "reaction_energy_with_the_by_product_in_the_gas_eV": {"r²SCAN+rVV10": 1.2, "rev-vdW-DF2": 1.11, "optB88-vdW": 1.1, "HSE06-D3(BJ)": 1.09, "ωB97M-V": 1.08, "spread": "0.12 eV (10%)"}, "desorption_barrier_of_the_by_product_eV": {"r²SCAN+rVV10": 0.69, "rev-vdW-DF2": 0.59, "optB88-vdW": 0.7, "HSE06-D3(BJ)": 0.87, "ωB97M-V": 0.74, "spread": "0.28 eV (41%)"}, "vibrations": "calculated", "log10_prefactor_per_second_at_250_C": 12.0}, "log10_rate_of_the_fastest_reaction_per_site_per_second": {"r²SCAN+rVV10": [-9.7, -7.8, -6.6], "rev-vdW-DF2": [-9.4, -7.6, -6.5], "optB88-vdW": [-8.3, -6.7, -5.6], "HSE06-D3(BJ)": [-7.8, -5.7, -4.6], "ωB97M-V": [-9.3, -7.6, -6.4], "spread": [1.9, 2.1, 2.0]}, "other_reactions": [{"equation": "Si–H* + HfCl₄ → Si–HfCl₃* + HCl", "r²SCAN+rVV10": {"top_eV": 1.24, "reaction_energy_with_the_by_product_in_the_gas_eV": 1.43}}]}, "SiO₂": {"cell": "1.45 nm², 101 atoms before the gas, 1×1 k-points and 540 eV", "whole_molecule": {"held_by": "2 bonds between its Hf and the face's O and 2 hydrogen bonds between its Cl and the face's H", "shortest_distances_Å": {"its Hf to the face's O": 2.32, "its Cl to the face's H": 2.36}, "its_most_stretched_bond": "Hf–Cl, by 6%", "bader_charge_of_the_bound_molecule_e": -0.04, "binding_energy_eV": {"r²SCAN+rVV10": -1.32, "rev-vdW-DF2": -1.03, "optB88-vdW": -1.28, "HSE06-D3(BJ)": -1.36, "ωB97M-V": -1.44, "spread": "0.41 eV (31%)"}, "vibrations": "calculated", "desorption": {"log10_prefactor_per_second_at_250_C": 17.4, "log10_rate_constant_per_second": {"r²SCAN+rVV10": [3.0, 5.7, 7.6], "rev-vdW-DF2": [6.4, 8.5, 9.9], "optB88-vdW": [3.5, 6.2, 8.0], "HSE06-D3(BJ)": [2.5, 5.4, 7.3], "ωB97M-V": [1.6, 4.6, 6.7], "spread": [4.8, 3.9, 3.2]}}}, "fastest_reaction_by_r²SCAN+rVV10_at_250_C": {"equation": "O–H* + HfCl₄ → O–HfCl₃* + HCl", "sort": "exchange of its Cl with the face's O–H", "lengths_at_its_top_Å": {"O–H, parting": 1.39, "H–Cl, forming": 1.43, "Hf–O, forming": 2.1}, "barrier_eV": {"r²SCAN+rVV10": 0.59, "rev-vdW-DF2": 0.57, "optB88-vdW": 0.59, "HSE06-D3(BJ)": 0.63, "ωB97M-V": 0.72, "spread": "0.15 eV (25%)"}, "top_eV": {"r²SCAN+rVV10": -0.73, "rev-vdW-DF2": -0.47, "optB88-vdW": -0.69, "HSE06-D3(BJ)": -0.73, "ωB97M-V": -0.72, "spread": "0.26 eV (36%)"}, "reaction_energy_with_the_by_product_in_the_gas_eV": {"r²SCAN+rVV10": -0.56, "rev-vdW-DF2": -0.43, "optB88-vdW": -0.59, "HSE06-D3(BJ)": -0.66, "ωB97M-V": -0.67, "spread": "0.24 eV (43%)"}, "desorption_barrier_of_the_by_product_eV": {"r²SCAN+rVV10": 0.5, "rev-vdW-DF2": 0.4, "optB88-vdW": 0.49, "HSE06-D3(BJ)": 0.43, "ωB97M-V": 0.49, "spread": "0.10 eV (20%)"}, "vibrations": "calculated", "log10_prefactor_per_second_at_250_C": 12.5}, "log10_rate_of_the_fastest_reaction_per_site_per_second": {"r²SCAN+rVV10": [4.2, 4.1, 4.0], "rev-vdW-DF2": [4.1, 3.7, 3.1], "optB88-vdW": [4.2, 4.1, 4.0], "HSE06-D3(BJ)": [4.2, 4.1, 4.0], "ωB97M-V": [4.1, 4.1, 4.0], "spread": [0.1, 0.4, 0.9]}}}, "inhibitor_on_the_clean_surfaces": {"H-terminated Si": {"cell": "1.18 nm², 80 atoms before the gas, 2×2 k-points and 540 eV", "whole_molecule": {"held_by": "no bond or hydrogen bond, going by distances", "shortest_distances_Å": {"its H to the face's H": 2.17}, "binding_energy_eV": {"r²SCAN+rVV10": -0.34, "rev-vdW-DF2": -0.33, "optB88-vdW": -0.46, "HSE06-D3(BJ)": -0.4, "ωB97M-V": -0.44, "spread": "0.13 eV (38%)"}, "vibrations": "calculated", "desorption": {"log10_rate_constant_per_second": {"r²SCAN+rVV10": ["at once", "at once", "at once"], "rev-vdW-DF2": ["at once", "at once", "at once"], "optB88-vdW": [12.1, 12.9, "at once"], "HSE06-D3(BJ)": [12.8, "at once", "at once"], "ωB97M-V": [12.4, "at once", "at once"]}}}, "fastest_reaction_by_r²SCAN+rVV10_at_250_C": {"equation": "Si–H* + butanal → Si–(butanal·H)*", "sort": "addition of the face's Si–H across its C=O bond", "lengths_at_its_top_Å": {"Si–H, parting": 1.63, "H–C, forming": 1.39, "O–Si, forming": 2.17}, "barrier_eV": {"r²SCAN+rVV10": 1.09, "rev-vdW-DF2": 1.07, "optB88-vdW": 1.14, "HSE06-D3(BJ)": 1.16, "ωB97M-V": 1.31, "spread": "0.24 eV (22%)"}, "top_eV": {"r²SCAN+rVV10": 0.75, "rev-vdW-DF2": 0.73, "optB88-vdW": 0.68, "HSE06-D3(BJ)": 0.77, "ωB97M-V": 0.87, "spread": "0.19 eV (25%)"}, "vibrations": "calculated", "log10_prefactor_per_second_at_250_C": 11.6}, "other_reactions": [{"equation": "butanal → C₄H₈O(H)*, with what it took from the face in brackets", "doubts": ["Some of these results are doubtful; see the notes after them."], "r²SCAN+rVV10": {"top_eV": 0.82}, "notes_on_the_results": {"doubts": ["Its reaction energy is that of a lower form of the product, to which no way was calculated."]}}]}, "SiO₂": {"cell": "1.45 nm², 101 atoms before the gas, 1×1 k-points and 540 eV", "whole_molecule": {"held_by": "2 hydrogen bonds between its O and the face's H", "shortest_distances_Å": {"its O to the face's H": 1.8}, "bader_charge_of_the_bound_molecule_e": 0.05, "binding_energy_eV": {"r²SCAN+rVV10": -1.19, "rev-vdW-DF2": -1.14, "optB88-vdW": -1.36, "HSE06-D3(BJ)": -1.23, "ωB97M-V": -1.19, "spread": "0.22 eV (18%)"}, "vibrations": "calculated", "desorption": {"log10_prefactor_per_second_at_250_C": 18.0, "log10_rate_constant_per_second": {"r²SCAN+rVV10": [5.1, 7.6, 9.2], "rev-vdW-DF2": [5.7, 8.1, 9.6], "optB88-vdW": [3.0, 5.9, 7.8], "HSE06-D3(BJ)": [4.6, 7.2, 8.9], "ωB97M-V": [5.1, 7.6, 9.2], "spread": [2.7, 2.2, 1.8]}}}, "fastest_reaction_by_r²SCAN+rVV10_at_250_C": {"equation": "O–H* + butanal → O–(butanal·H)*", "doubts": ["Some of these results are doubtful; see the notes after them."], "sort": "addition of the face's O–H across its C=O bond", "lengths_at_its_top_Å": {"O–H, parting": 1.63, "H–O, forming": 1.02, "C–O, forming": 2.07}, "bader_charge_of_the_gas's_atoms_at_its_end_e": -0.03, "barrier_eV": {"r²SCAN+rVV10": 1.19, "rev-vdW-DF2": 1.15, "optB88-vdW": 1.25, "HSE06-D3(BJ)": 1.35, "ωB97M-V": 1.41, "spread": "0.26 eV (22%)"}, "top_eV": {"r²SCAN+rVV10": 0.0, "rev-vdW-DF2": 0.01, "optB88-vdW": -0.12, "HSE06-D3(BJ)": 0.12, "ωB97M-V": 0.22, "spread": "0.34 eV"}, "vibrations": "calculated", "log10_prefactor_per_second_at_250_C": 12.4, "notes_on_the_results": {"doubts": ["By r²SCAN+rVV10 at 250 °C its product mostly falls back, so its rate rests on the assumed further step, and would be higher if that is quicker."]}}, "other_reactions": [{"equation": "butanal → C₄H₈O*, with new covalent bonds", "r²SCAN+rVV10": {"top_eV": 0.66}}]}}, "inhibitor_layers": {"H-terminated Si": {"form": "a layer of C₄H₉O from butanal, held by O–Si bonds, in place of some of the face's H (butanal + H* → C₄H₉O*)", "molecules_in_the_cell": 8, "molecules_per_nm2": 6.8, "height_Å": 7.0, "bonds_to_the_face": {"O–Si": {"for_each_molecule": 1.0, "mean_Å": 1.66}}, "share_of_the_face_hidden_from_above": 1.0, "widest_opening_from_above_Å": 0.0, "widest_opening_with_one_missing_Å": 2.0, "energy_of_adding_the_first_eV": {"r²SCAN+rVV10": -1.9, "rev-vdW-DF2": -1.77, "optB88-vdW": -1.88, "HSE06-D3(BJ)": -1.95, "ωB97M-V": -1.94, "spread": "0.18 eV (9%)"}, "notes_on_the_results": {"doubts": ["By r²SCAN+rVV10 this form wouldn't be taken up in 100 s at 100 Pa and then stay for a second, between 100 and 300 °C, so the layer may not form."]}}, "SiO₂": {"no_layer": "No layer was built, since by r²SCAN+rVV10 the whole molecule leaves within a second even at 100 °C, and no reaction that was found would leave a lasting product within an hour at 1 kPa and up to 400 °C."}}, "precursor_on_a_full_layer": {"H-terminated Si": "It wasn't calculated, since this layer isn't shown to stay at any of these temperatures, by any of the methods."}, "precursor_on_a_layer_with_one_molecule_missing": {"H-terminated Si": "It wasn't calculated, since this layer isn't shown to stay at any of these temperatures, by any of the methods."}, "comparison": {"about": "These are calculated steps on ideal slabs, and no forecast of whether or where a film grows, even where the methods agree. A rule that we built on such steps called 22 of 50 published cases of selective deposition rightly (44%), where always saying “no selectivity” gets 25. What follows comes from the same states as the rates above. The precursor's uptake is how often an empty site gains it for at least a second. Where the bound molecule stays that long, every collision is assumed to count, less any that a calculated saddle before that state turns back. Otherwise it's the collisions times the chance of its likeliest reaction that leaves its central atom there. It has a range where a product can fall back or carry that atom off, or where the whole molecule, if it ignored its neighbours, would fill most sites but leaves within a second, as the further step that uses that state up takes a second or no time. Where r²SCAN+rVV10 has a by-product leave within that second, its calculated exit is the further step, and gives no range. By our own criterion the inhibitor stays where a lone molecule takes the layer's form within 100 s at 100 Pa, and then can't return to the gas within a second. A form that loses an H to a metal, or an acidic one to a bare metallic nitride's N or a metal's adsorbed O (whose hop to the metal is assumed), stays instead unless it's over 0.2 eV uphill in free energy, with that H adsorbed or gone as H₂ at 0.1 Pa, and always where we lack the H's energy. The layer is then taken to be complete, unless heat removes one of its molecules, or takes one over the top of a scission on a metal (other than a β hydrogen's), within a second, which may only thin it, and the precursor then has no rate. Nor has it where a form that wouldn't last crosses such a top, or loses one of two fragments other than H, sooner than it returns to the gas. Otherwise, where no form stays the surface is taken to be clean, though a few molecules may still break there, and where only another form does, whose layer wasn't calculated, the precursor has no rate. A layer is full by our own cut-off on what a further molecule gains, and a missing molecule's site is as it was before the inhibitor came. Further bonds, cross-links and reactions of a molecule's leftover ligands are left out, and only a few sorts of loss were searched. A form that has given off a by-product is assumed not to return, though on a hydroxylated oxide it might, by taking a neighbouring OH's proton.", "the_inhibitor's_fate": {"H-terminated Si": {"r²SCAN+rVV10": ["reacts too slowly to stay", "reacts too slowly to stay", "reacts too slowly to stay"], "rev-vdW-DF2": ["reacts too slowly to stay", "reacts too slowly to stay", "reacts too slowly to stay"], "optB88-vdW": ["reacts too slowly to stay", "reacts too slowly to stay", "reacts too slowly to stay"], "HSE06-D3(BJ)": ["reacts too slowly to stay", "reacts too slowly to stay", "reacts too slowly to stay"], "ωB97M-V": ["reacts too slowly to stay", "reacts too slowly to stay", "reacts too slowly to stay"]}, "SiO₂": {"r²SCAN+rVV10": ["reacts too slowly to stay", "reacts too slowly to stay", "reacts too slowly to stay"], "rev-vdW-DF2": ["reacts too slowly to stay", "reacts too slowly to stay", "reacts too slowly to stay"], "optB88-vdW": ["reacts too slowly to stay", "reacts too slowly to stay", "reacts too slowly to stay"], "HSE06-D3(BJ)": ["reacts too slowly to stay", "reacts too slowly to stay", "reacts too slowly to stay"], "ωB97M-V": ["reacts too slowly to stay", "reacts too slowly to stay", "reacts too slowly to stay"]}}, "log10_of_the_precursor's_uptake_on_H-terminated Si_over_that_on_SiO₂": {"without the inhibitor": {"r²SCAN+rVV10": ["-20.1 to -13.7", "-17.1 to -11.9", "-15.0 to -10.7"], "rev-vdW-DF2": ["-19.7 to -13.4", "-16.4 to -11.3", "-13.8 to -9.5"], "optB88-vdW": ["-18.9 to -12.3", "-16.1 to -10.8", "-14.2 to -9.7"], "HSE06-D3(BJ)": ["-16.5 to -10.7", "-14.2 to -9.5", "-12.5 to -8.6"], "ωB97M-V": ["-20.3 to -13.4", "-17.3 to -11.7", "-15.1 to -10.5"], "spread": [3.8, 3.1, 2.6]}}, "at_250_C": {"the inhibitor": "By r²SCAN+rVV10, on H-terminated Si the inhibitor reacts too slowly to stay, and on SiO₂ it reacts too slowly to stay.", "without the inhibitor": "By r²SCAN+rVV10, on H-terminated Si the precursor is taken up by reacting (Si–H* + HfCl₄ → Si–HfCl₃* + HCl), at under 10^-10 s⁻¹, or at about 10^-8 s⁻¹ if the product of another path (Si–H* + HfCl₄ → Si–Cl* + HfHCl₃), which can fall back or desorb, is used up at once. On SiO₂ the precursor is taken up by reacting (O–H* + HfCl₄ → O–HfCl₃* + HCl), at about 10^4 s⁻¹. Its calculated uptake is at least tenfold faster on SiO₂ by all 5 methods."}}}